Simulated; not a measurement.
{"property": "binding energies and charge levels of a defect pair", "host": "diamond", "formula": "C", "space_group": "Fd-3m", "defect": "Be on a site of C next to Si on a site of C", "symbol": "Be_C–Si_C", "method": "The defects' values and the gaps are calculated by DFT, and not measured. The main ones are the hybrid HSE06's, with r²SCAN's beside them where those were obtained. The program is the DFT code, a plane-wave PAW code, at 420 eV, with one mean-value k-point in each supercell. In every functional the cell is held at r²SCAN's lattice, and the host's sites and the distances between them are r²SCAN's. At each charge r²SCAN relaxed many starts in the small cell (sites, bonds made or broken, spins and random moves), and the best of those in the main cell. HSE06 then relaxed the best few at the charges that might be stable, with further starts where a carrier might settle on one atom. In the main cell the lowest states' energies add r²SCAN's change from that k-point to a 2×2×2 mesh. Charged cells have Kumagai and Oba's correction (Phys. Rev. B 89, 195205), by our own code, with the static permittivity. Band edges are the perfect crystal's in the same functional, a hybrid's from a coarse mesh plus r²SCAN's change to a fine one, and they aren't shifted to the measured gap. As a check of the size, r²SCAN's lowest structures were relaxed again in the large cell. There is no spin–orbit coupling, dispersion term or vibrational energy. Each run's spin is collinear and fixed. Open shells with no net spin were tried only on dangling bonds in a covalent crystal, or where some moments had turned over by themselves. Holes on separate anions were mostly tried only with parallel spins, so their net spin is undecided.", "known_error": "Against 60 measured levels of pairs, most of them in Si and none a deep one in an oxide, this method's HSE06 missed by 0.09 eV on average and by at most 0.42, so close levels or spins may be in the wrong order, and 14 of the 60 came out metastable or at or beyond a band's edge. Against 18 measured binding energies HSE06 missed by 0.21 eV on average and by at most 0.74, nearly always binding too strongly. Other functionals' values weren't checked against measurements. Levels in wide-gap oxides and nitrides are probably less sure, since they move with the share of exact exchange. The large cell moved about 95% of r²SCAN's levels and bindings by 0.09 eV or less, though it tends to move a layered host's further. Searching 61 defects again, with three times the random moves, found a lower state in HSE06 for 5 of them, by 0.2 to 0.5 eV, and at 7 of 183 stable charges.", "definitions": "The two parts are nearest neighbours of their kinds of site, and an interstitial lies beside its partner or on an atom beside it. A binding energy is the separate parts' energy less the pair's, so it's positive where they attract. At a fixed charge the parts share it in the cheapest way that their counted states allow, which may leave a hole (h⁺) or an electron (e⁻) to the crystal. At a given Fermi level each has its own stable charge, and electrons come and go at that level. A neutral defect is the lowest of its neutral state and its charged ones with their carriers given to the crystal, at the band's edge or self-trapped. Each charge has the lowest sites, shape and spin that were found for it, so a level may join states on unlike sites. Levels are thermodynamic. Stable charges, structures and unlabelled values are HSE06's. A level at or just beyond an edge is of a localised state, and may lie inside the real gap, above all where HSE06's is too narrow. Another functional's values are for the same charges, from its own valence band, and may lie outside its own gap. They're left out where no such state was obtained in it, or its lowest isn't counted. A state isn't counted if a carrier has over 30% of its weight spread on the far half of the atoms, so shallow, hydrogen-like levels are missing, and such a donor or acceptor shows as charged across the gap. Nor is one in which the host breaks down at an extreme charge, by joining its anions with more holes than the parts bring or by further atoms leaving their sites, though most that have a milder charge's shape do count, as do most pairs with v_O at +2. Such states weren't searched in full. A state's energy is its cell's less the perfect cell's, with its electrons exchanged at the valence band's top and no reservoir for its atoms. Its nearest atoms are in Å from its middle. An atom's moment is the spin in its share of the cell, which can be a neighbour's dangling bond's. A small v is a vacancy.", "notes_with_values_in_HSE06_unless_they_name_another_method": ["Some of these results are doubtful; see the notes after them."], "band_gap_eV": {"HSE06": 5.3, "r2SCAN": 4.36}, "binding_energies": {"at_fixed_charge": [{"reaction": "Be_C(0) + Si_C(0) → Be_C–Si_C(0)", "binding_eV": {"HSE06": 2.98, "r2SCAN": 2.63, "r2SCAN_in_the_large_cell": 2.62}}, {"reaction": "Be_C(-1) + Si_C(0) → Be_C–Si_C(-1)", "binding_eV": {"HSE06": 0.26, "r2SCAN": 0.1, "r2SCAN_in_the_large_cell": 0.1}}, {"reaction": "Be_C(-2) + Si_C(0) → Be_C–Si_C(-2)", "binding_eV": {"HSE06": -1.92, "r2SCAN": -2.01, "r2SCAN_in_the_large_cell": -2.01}}], "by_fermi_level_in_HSE06": [{"fermi_level": "the valence band's top", "reaction": "Be_C(+1) + Si_C(0) + e⁻ → Be_C–Si_C(0)", "binding_eV": {"HSE06": 2.89}}, {"fermi_level": "mid-gap", "reaction": "Be_C(-2) + Si_C(0) → Be_C–Si_C(0) + 2 e⁻", "binding_eV": {"HSE06": 0.98}}, {"fermi_level": "the conduction band's bottom", "reaction": "Be_C(-2) + Si_C(0) → Be_C–Si_C(-2)", "binding_eV": {"HSE06": -1.92}}], "between_neutral_defects_in_HSE06": {"binding_eV": {"HSE06": 2.98}, "with_their_carriers_in_the_crystal": []}, "further_apart_in_r2SCAN": {"charge": -2, "about": "Some pairings beyond nearest neighbours, on the nearest pair's kinds of site, each relaxed once at its spin, with no search. A negative energy means that it's bound more strongly.", "pairings": [{"sites_apart_Å": 2.52, "energy_above_the_nearest_pair_eV": {"r2SCAN": -2.45}}, {"sites_apart_Å": 2.95, "energy_above_the_nearest_pair_eV": {"r2SCAN": -2.29}}, {"sites_apart_Å": 3.56, "energy_above_the_nearest_pair_eV": {"r2SCAN": -2.07}}]}}, "stable_charges_in_HSE06": [0, -1, -2], "charge_transition_levels": [{"transition": "(0/-1)", "above_valence_band_eV": {"HSE06": 3.78, "r2SCAN": 3.26, "r2SCAN_in_the_large_cell": 3.26}, "below_conduction_band_in_HSE06_eV": 1.52}, {"transition": "(-1/-2)", "above_valence_band_eV": {"HSE06": 4.41, "r2SCAN": 3.93, "r2SCAN_in_the_large_cell": 3.95}, "below_conduction_band_in_HSE06_eV": 0.89}], "parts_alone": {"Be_C": {"stable_charges_in_HSE06": [1, 0, -1, -2], "charge_transition_levels": [{"transition": "(+1/0)", "above_valence_band_eV": {"HSE06": 0.09, "r2SCAN": -0.14, "r2SCAN_in_the_large_cell": -0.05}, "below_conduction_band_in_HSE06_eV": 5.21}, {"transition": "(0/-1)", "above_valence_band_eV": {"HSE06": 1.07, "r2SCAN": 0.73, "r2SCAN_in_the_large_cell": 0.73}, "below_conduction_band_in_HSE06_eV": 4.23}, {"transition": "(-1/-2)", "above_valence_band_eV": {"HSE06": 2.24, "r2SCAN": 1.82, "r2SCAN_in_the_large_cell": 1.84}, "below_conduction_band_in_HSE06_eV": 3.07}]}, "Si_C": {"stable_charges_in_HSE06": [0], "charge_transition_levels": []}}, "states": [{"method": "HSE06, with r²SCAN's change to the finer mesh in its energy", "charge": 1, "stable_for_fermi_levels_eV": null, "net_spin_μB": 1, "structure": "One Be lies 0.84 Å from a 4-fold site of C, with 6 C at 1.62 to 1.91 Å and 1 Si at 1.97 Å. One Si lies 0.42 Å from a 4-fold site of C, with 6 C at 1.81 to 2.25 Å and 1 Be at 1.97 Å. Those two atoms are 1.97 Å apart. No atom near it has a moment of 0.1 μB.", "energy_eV": {"HSE06": -220.225}, "of_which_Kumagai_Oba_correction_eV": 0.294}, {"method": "HSE06, with r²SCAN's change to the finer mesh in its energy", "charge": 0, "stable_for_fermi_levels_eV": [0.0, 3.78], "net_spin_μB": 0, "structure": "One Be lies 0.79 Å from a 4-fold site of C, with 6 C at 1.62 to 1.94 Å and 1 Si at 1.95 Å. One Si lies 0.38 Å from a 4-fold site of C, with 6 C at 1.81 to 2.27 Å and 1 Be at 1.95 Å. Those two atoms are 1.95 Å apart.", "energy_eV": {"HSE06": -220.43}, "of_which_Kumagai_Oba_correction_eV": 0, "nearest_atoms": ["Be 0.56 -0.56 0.56", "Si -0.56 0.56 -0.56", "C 1.02 0.93 1.02", "C -0.93 -1.02 1.02", "C 1.02 -1.02 -0.93", "C -1.71 -0.23 -1.71", "C 0.22 1.71 -1.71", "C -1.71 1.71 0.22", "C 1.89 -0.08 1.89", "C 0.08 -1.89 1.89", "C 1.89 -1.89 0.07"]}, {"method": "HSE06, with r²SCAN's change to the finer mesh in its energy", "charge": -1, "stable_for_fermi_levels_eV": [3.78, 4.41], "net_spin_μB": 1, "structure": "One Be lies 0.46 Å from a 4-fold site of C, with 3 C at 1.60 to 1.61 Å and 1 Si at 1.86 Å. One Si lies on a 4-fold site of C, with 3 C at 1.75 to 1.76 Å and 1 Be at 1.86 Å. Those two atoms are 1.86 Å apart. Its largest moments, in μB, are 0.28 on Si and 0.23 on Be.", "energy_eV": {"HSE06": -216.647}, "of_which_Kumagai_Oba_correction_eV": 0.252, "nearest_atoms": ["Be 0.54 -0.54 0.54", "Si -0.54 0.54 -0.54", "C -0.73 -1.23 1.23", "C 1.23 0.73 1.23", "C 1.23 -1.23 -0.73", "C -1.59 -0.38 -1.59", "C 0.38 1.59 -1.59", "C -1.59 1.59 0.38"]}, {"method": "HSE06, with r²SCAN's change to the finer mesh in its energy", "charge": -2, "stable_for_fermi_levels_eV": [4.41, 5.3], "net_spin_μB": 0, "structure": "One Be lies 0.31 Å from a 4-fold site of C, with 3 C at 1.61 Å and 1 Si at 1.79 Å. One Si lies on a 4-fold site of C, with 3 C at 1.75 Å and 1 Be at 1.79 Å. Those two atoms are 1.79 Å apart.", "energy_eV": {"HSE06": -212.232}, "of_which_Kumagai_Oba_correction_eV": 1.129, "nearest_atoms": ["Be 0.52 -0.52 0.52", "Si -0.52 0.52 -0.52", "C -0.63 -1.32 1.32", "C 1.32 0.63 1.32", "C 1.32 -1.32 -0.63", "C 0.43 1.56 -1.56", "C -1.56 -0.43 -1.56", "C -1.55 1.55 0.43"]}], "search": {"charges_tried": [-4, -3, -2, -1, 0, 1, 2], "r2SCAN_relaxations_in_the_small_cell": 257, "r2SCAN_relaxations_in_the_main_cell": 16, "HSE06_relaxations": 6}, "host_crystal": {"lattice": "relaxed in r²SCAN", "primitive_cell_Å": ["0.0000 1.7800 -1.7800", "-1.7800 -1.7800 0.0000", "0.0000 1.7800 1.7800"], "atoms_Å": ["C -1.3350 0.4450 -1.3350", "C -0.4450 1.3350 1.3350"], "static_permittivity_in_r2SCAN_xx_yy_zz": [5.8, 5.8, 5.8], "supercells": {"small": {"atoms": 96, "nearest_image_Å": 8.7}, "main": {"atoms": 216, "nearest_image_Å": 10.7, "matrix": [[-3, 0, 3], [-3, 0, -3], [-3, -6, -3]], "k_point": [0.23, -0.23, -0.25]}, "large": {"atoms": 512, "nearest_image_Å": 14.2}}}, "notes_on_the_results": {"notes_with_values_in_HSE06_unless_they_name_another_method": ["Be_C(0) has another spin within 0.1 eV, so its spin is undecided."]}, "run_times": ["search of many r²SCAN relaxations, four at a time, in the small cell, 10 runs (96 atoms): 193 to 730 s each on 16 vCPUs (AMD EPYC).", "r²SCAN relaxation, in the main cell, 20 runs: 29 to 109 s each on 8 vCPUs (AMD EPYC, Intel Xeon).", "HSE06 band edges, in the primitive cell (2 atoms): 8 s on 32 vCPUs (AMD EPYC).", "r²SCAN band edges, in the primitive cell, 2 runs (2 atoms): 6 to 27 s each on 32 vCPUs (AMD EPYC).", "HSE06 relaxation, in the main cell, 7 runs: 4 to 9 s each on one H100.", "r²SCAN single point, in the main cell on 2×2×2 k-points, 14 runs: 35 to 89 s each on 16 vCPUs (AMD EPYC).", "r²SCAN single point, in the main cell, 4 runs: 23 to 51 s each on 8 vCPUs (AMD EPYC).", "r²SCAN relaxation, in the large cell: 44 s on 32 vCPUs (AMD EPYC).", "r²SCAN relaxation, in the large cell, 4 runs: 5 to 9 s each on one H100."]}